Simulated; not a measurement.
{"case": "H as an interstitial at the interface of CoSi₂(111) on Si(111), type A", "method": "The results below are calculated by density functional theory, and not measured. Each follows the name of its functional. The learned potential PET-MAD relaxed 163 starting structures. From its lowest, the roomiest holes and displacements of the best, r²SCAN in our DFT code (PAW, 500 eV, Gaussian smearing of 0.1 eV) relaxed 33 to 0.02 eV/Å on a shifted 3×3 k-mesh, and gave the listed sites' values on 6×6. The slab has a dipole correction. Its two ends are held, at the distance that PET-MAD's relaxation or else the clean cell gave, unless r²SCAN's stress across it was over 0.3 GPa and so reset that. HSE06, also in our DFT code, ran on the whole cell at r²SCAN's structures. Its value is its difference from r²SCAN on 4×4, added to r²SCAN's. Taking that on 3×3 instead moves the energies and shifts that are given by up to 0.03 eV. For 3 of HSE06's sites our DFT code warned that a state with a gap or unpaired electrons might lie lower, which wasn't pursued. Band edges are the bulk crystal's in the same functional, placed in the cell by the potential at its atoms. For the lower density, only each region's lowest site, and any undistorted rival of a distorted one, were relaxed again by r²SCAN in a wider cell, with spin where they had it and values on 3×3. The meshes leave a change of under about 0.03 eV between the densities unresolved. A site has spin only where a moment is given. Nothing has spin–orbit coupling.", "check_against_measurements": "This method failed its check against measurements: r²SCAN missed 14 segregation and partition energies at silicides and germanides by 0.46 eV (root mean square), against 0.28 eV for guessing zero, though nearly all of those rest on one study each and about half weren't at equilibrium. Its shifts at the lowest site missed 22 measured changes in the effective barrier, mostly at unknown densities of dopant, by 0.26 eV, against 0.29 eV for guessing no change, and had the right sign for only 11 of the 15 that were 0.1 eV or more. No measurement tested the segregation energy from the semiconductor's interior, which site is lowest, the barriers themselves, or any value in HSE06 or at the lower density.", "numerical_checks": "In 24 cases at contacts, r²SCAN single points in VASP came within 0.08 eV of our DFT code's for one segregation energy each and any shift, and a finer k-mesh moved those by up to 0.04 eV. A longer search found no lower site for that energy but for a form of Se in Si that only a dense sheet can take. A slab thinner by a fifth moved four dopants' energies at one contact by up to 0.07 eV from the semiconductor's interior and 0.13 eV from the metal's.", "limits": "This is one ordered interface at 0 K, with one dopant atom in each cell. It has no steps, dislocations, vacancies, clusters or second phases, which can dominate a real sample, and nothing tests whether so much of the dopant would dissolve.", "interface": "Calculated figures here are r²SCAN's, unless another method is named. CoSi₂ (fluorite type, space group Fm-3m, with a = 5.32 Å before straining) is laid with its (111) face on Si(111), and its [1 0 −1] direction along the semiconductor's [1 0 −1]. The semiconductor has r²SCAN's own lattice, and the contact is strained to fit it, by +2.4% both along that direction and across it. That leaves it under a mean tension of 5.6 GPa, which a relaxed film lacks. That stress lowers a dopant's energy inside the contact by about 0.18 eV for each 5 Å³ that it adds, and does the opposite for one that shrinks the crystal. The Si ends in a plane of 4 Si. The next plane has 4 Si, and the one over it 4 Co. The bonds from the semiconductor to the contact, up to 1.2 times the sum of the covalent radii, are 4 Si–Si of 2.61 Å and 4 Si–Co of 2.33 Å. In type A the two crystals have the same orientation. Each Co atom at the interface has eight Si neighbours. The silicide has slid about 0.4 Å off the symmetric site, so the Si–Co bonds lean by 10°. The slab has 29 Å of the semiconductor under 16 Å of the contact. The contact's far face is held on the strained crystal's sites, and is bare. Hydrogen closes every bond of the semiconductor's far face. The learned potential PET-MAD searched over where each crystal ends and how the two lie, with single atoms of Co and Si added or removed, and r²SCAN relaxed 4 of its lowest structures. The lowest of those was taken. Short anneals with that potential then found no lower arrangement of the same atoms. The search may have missed a lower structure, and kept only abrupt ones, so any mixing or further reaction of the two crystals is left out. The structure wasn't compared with a measured one.", "definitions": "The segregation energy is that of the cell with H on the lowest site found at the interface, less that with it on the lowest found in one side's interior, both as an interstitial. It is negative where the dopant prefers the interface, which reaches from about 3.1 Å under the boundary to 2.9 Å over it. The boundary is the height at which Si, below, meets CoSi₂. The energies in sites count from that lowest site at the interface. Every cell is neutral and has one dopant, so in an interior too the dopants form a sheet. Its carriers can pass to the other side, 1 to 2 nm away, so that reference isn't a bulk crystal's at a set Fermi level. The shift is the doped cell's barrier for electrons less the clean cell's, from the electrostatic potential at the deep atoms of each side, so that it includes any band bending in the first 1 to 2 nm. The barrier for holes changes by as much the other way. A barrier lies between the Fermi level and a band edge of bulk Si, and is negative where the Fermi level is in that band. H was also tried in place of Co or Si, with DFT only where the potential put that near the lowest. Sites that replace different atoms are compared at the chemical potentials that the crystals Si and CoSi₂ set.", "warnings": ["In r²SCAN the fit leaves CoSi₂ under a mean tension of 5.6 GPa, which can move a misfitting dopant's energy there by tenths of an eV from a relaxed film's."], "dopant_density_in_1e14_per_cm2": 1.95, "segregation_energy_eV": {"from the interior of Si": {"r2SCAN": -0.83, "HSE06": -1.02}, "from the interior of CoSi₂": {"r2SCAN": 0.01, "HSE06": 0.02}}, "electron_barrier_shift_eV": {"r2SCAN": 0.03, "HSE06": 0.06}, "lowest_site_at_the_interface": {"relaxed_in": "r2SCAN", "place": "the interface", "sort": "as an interstitial", "height_over_the_boundary_A": 0.1, "neighbours": "1 Co at 1.47 Å"}, "partition_energy_eV": {"inside CoSi₂ less inside Si": {"r2SCAN": -0.84, "HSE06": -1.04}}, "barriers_eV": {"r2SCAN": {"clean": {"for electrons": 0.26, "for holes": 0.51}, "doped": {"for electrons": 0.29, "for holes": 0.48}}, "HSE06": {"clean": {"for electrons": 0.3, "for holes": 0.86}, "doped": {"for electrons": 0.36, "for holes": 0.8}}}, "at_a_lower_density_in_r2SCAN": {"dopant_density_in_1e14_per_cm2": 0.65, "segregation_energy_eV": {"from the interior of Si": -0.87, "from the interior of CoSi₂": -0.08}, "electron_barrier_shift_eV": -0.01, "neighbours_at_the_interface": "1 Co at 1.47 Å"}, "sites": [{"relaxed_in": "r2SCAN", "place": "the interior of Si", "sort": "as an interstitial", "height_over_the_boundary_A": -15.7, "neighbours": "2 Si at 1.62 to 1.63 Å", "counts_as_the_interface": false, "energy_eV": {"r2SCAN": 0.83, "HSE06": 1.02}, "raises_the_upper_ends_levels_against_the_lowers_by_eV": {"r2SCAN": 0.24}}, {"relaxed_in": "r2SCAN", "place": "the interior of Si", "sort": "as an interstitial", "height_over_the_boundary_A": -14.1, "neighbours": "2 Si at 1.59 Å", "counts_as_the_interface": false, "energy_eV": {"r2SCAN": 0.91}, "raises_the_upper_ends_levels_against_the_lowers_by_eV": {"r2SCAN": 0.3}}, {"relaxed_in": "r2SCAN", "place": "the interface", "sort": "as an interstitial", "height_over_the_boundary_A": -3.2, "neighbours": "2 Si at 1.54 to 1.76 Å", "counts_as_the_interface": true, "energy_eV": {"r2SCAN": 0.3}, "electron_barrier_shift_eV": {"r2SCAN": -0.07}}, {"relaxed_in": "r2SCAN", "place": "the interface", "sort": "as an interstitial", "height_over_the_boundary_A": -2.7, "neighbours": "1 Si at 1.53 Å", "largest_move_of_another_atom_A": 0.6, "counts_as_the_interface": true, "energy_eV": {"r2SCAN": 0.24}, "electron_barrier_shift_eV": {"r2SCAN": 0.11}}, {"relaxed_in": "r2SCAN", "place": "the interface", "sort": "as an interstitial", "height_over_the_boundary_A": -1.8, "neighbours": "2 Si at 1.60 to 1.67 Å", "counts_as_the_interface": true, "energy_eV": {"r2SCAN": 0.23}, "electron_barrier_shift_eV": {"r2SCAN": -0.07}}, {"relaxed_in": "r2SCAN", "place": "the interface", "sort": "as an interstitial", "height_over_the_boundary_A": 0.1, "neighbours": "1 Co at 1.47 Å", "counts_as_the_interface": true, "energy_eV": {"r2SCAN": 0.0, "HSE06": 0.0}, "electron_barrier_shift_eV": {"r2SCAN": 0.03, "HSE06": 0.06}}, {"relaxed_in": "r2SCAN", "place": "the interior of CoSi₂", "sort": "as an interstitial", "height_over_the_boundary_A": 8.3, "neighbours": "1 Co at 1.45 Å", "counts_as_the_interface": false, "energy_eV": {"r2SCAN": 0.04}}, {"relaxed_in": "r2SCAN", "place": "the interior of CoSi₂", "sort": "as an interstitial", "height_over_the_boundary_A": 8.9, "neighbours": "2 Co at 1.65 Å and 2 Si at 1.73 Å", "counts_as_the_interface": false, "energy_eV": {"r2SCAN": -0.01, "HSE06": -0.02}}], "change_in_an_electrons_potential_energy": {"about": "In r²SCAN, with the dopant on that lowest site: the median over the other atoms in slices of 4 Å, against the deep atoms of Si.", "height_over_the_boundary_A": [-30, -27, -22, -17, -14, -10, -6, -1, 2, 6, 10, 14, 17], "eV": [0.0, 0.0, 0.0, 0.0, 0.0, 0.0, -0.01, -0.07, -0.06, -0.04, -0.02, -0.03, -0.03]}, "structures": {"about": "Cartesian positions in Å, both relaxed in r²SCAN. The doped one has the lowest site at the interface, and began from PET-MAD's relaxed structure. Atoms count from 1.", "cell": [[7.6993, 0.0, 0.0], [-3.8496, 6.6678, 0.0], [0.0, 0.0, 61.8573]], "boundary_z": 38.2, "held_atoms": [1, 2, 8, 9, 15, 16, 22, 23, 29, 30, 31, 32, 120, 122, 123, 131, 133, 134, 142, 144, 145, 153, 155, 156], "clean": ["Si -1.918 3.330 7.995", "Si 0.006 4.441 8.755", "Si 0.004 4.441 11.109", "Si 1.928 5.553 11.896", "Si 1.926 5.554 14.252", "Si -3.850 6.665 15.038", "Si -3.852 6.666 17.396", "Si -3.843 6.663 7.995", "Si 1.931 1.107 8.755", "Si 1.929 1.107 11.109", "Si 3.853 2.219 11.896", "Si 3.850 2.220 14.252", "Si -1.925 3.331 15.038", "Si -1.927 3.332 17.396", "Si 1.931 3.330 7.995", "Si 3.856 4.441 8.755", "Si 3.854 4.441 11.109", "Si -1.921 5.553 11.896", "Si -1.924 5.554 14.252", "Si 0.000 6.665 15.038", "Si -0.002 6.666 17.395", "Si 0.006 6.663 7.995", "Si 5.781 1.107 8.755", "Si 5.779 1.108 11.109", "Si 0.003 2.219 11.896", "Si 0.001 2.220 14.252", "Si 1.925 3.331 15.038", "Si 1.923 3.332 17.396", "H -1.919 3.330 6.500", "H -3.844 6.664 6.500", "H 1.931 3.329 6.500", "H 0.006 6.664 6.500", "Si 1.922 1.110 18.181", "Si 1.919 1.111 20.539", "Si 3.844 2.222 21.325", "Si 3.841 2.223 23.682", "Si -1.934 3.335 24.468", "Si -1.936 3.336 26.825", "Si -0.011 4.447 27.611", "Si -0.012 4.449 29.969", "Si 1.912 5.561 30.754", "Si -0.003 4.444 18.182", "Si -0.005 4.444 20.539", "Si 1.919 5.556 21.325", "Si 1.917 5.557 23.682", "Si -3.859 6.669 24.468", "Si -3.860 6.670 26.825", "Si 1.913 1.113 27.611", "Si 1.912 1.115 29.969", "Si 3.837 2.227 30.754", "Si 5.771 1.110 18.181", "Si 5.769 1.111 20.539", "Si -0.006 2.222 21.325", "Si -0.008 2.223 23.682", "Si 1.916 3.335 24.468", "Si 1.914 3.336 26.825", "Si 3.838 4.447 27.611", "Si 3.837 4.449 29.969", "Si -1.938 5.561 30.754", "Si 3.847 4.444 18.182", "Si 3.844 4.444 20.539", "Si -1.931 5.556 21.325", "Si -1.933 5.557 23.682", "Si -0.009 6.669 24.468", "Si -0.011 6.669 26.825", "Si 5.763 1.113 27.611", "Si 5.762 1.115 29.969", "Si -0.013 2.227 30.754", "Si 1.914 5.564 33.113", "Si -0.011 0.008 33.895", "Si 3.776 6.631 36.254", "Si 1.899 1.107 37.165", "Si 0.305 0.221 39.043", "Si 3.839 2.230 33.113", "Si -1.936 3.342 33.895", "Si 5.701 3.297 36.254", "Si -0.026 4.441 37.165", "Si -1.620 3.554 39.043", "Si -1.935 5.564 33.113", "Si 3.839 0.008 33.895", "Si -0.073 6.630 36.254", "Si 5.748 1.107 37.165", "Si 4.155 0.220 39.043", "Si -0.010 2.230 33.113", "Si 1.914 3.342 33.895", "Si 1.852 3.297 36.254", "Si 3.823 4.441 37.165", "Si 2.230 3.554 39.043", "Co 4.144 4.660 39.467", "Si 4.146 4.662 41.868", "Si 0.280 2.428 40.339", "Co 2.226 5.775 42.581", "Si 2.256 5.758 44.889", "Si -1.622 3.551 43.322", "Co 6.068 1.326 39.467", "Si 6.071 1.328 41.868", "Si -1.645 5.762 40.339", "Co 4.151 2.441 42.581", "Si 4.181 2.424 44.889", "Si 0.303 0.217 43.322", "Co 0.294 4.660 39.467", "Si 0.297 4.662 41.868", "Si 4.129 2.428 40.339", "Co -1.624 5.775 42.581", "Si -1.594 5.758 44.889", "Si 2.228 3.551 43.322", "Co 2.219 1.326 39.467", "Si 2.221 1.328 41.868", "Si 2.205 5.762 40.339", "Co 0.301 2.441 42.581", "Si 0.331 2.424 44.889", "Si 4.153 0.217 43.322", "Co 4.182 0.200 45.617", "Si 4.180 0.199 47.913", "Si 4.183 4.644 46.325", "Co 2.259 1.308 48.629", "Si 2.256 1.310 50.935", "Si 2.263 5.751 49.333", "Co 0.334 2.420 51.631", "Si 0.346 2.414 53.923", "Si 4.185 0.196 52.371", "Co -1.579 3.525 54.640", "Si 2.271 1.302 55.357", "Co 2.257 3.534 45.617", "Si 2.255 3.533 47.913", "Si 6.108 1.310 46.325", "Co 0.334 4.642 48.629", "Si 0.331 4.644 50.935", "Si 4.188 2.417 49.333", "Co -1.591 5.754 51.631", "Si -1.578 5.748 53.923", "Si 2.261 3.529 52.371", "Co 0.346 0.191 54.640", "Si 0.346 4.636 55.357", "Co 0.332 0.200 45.617", "Si 0.330 0.199 47.913", "Si 0.334 4.644 46.325", "Co 6.109 1.308 48.629", "Si 6.106 1.310 50.935", "Si -1.587 5.751 49.333", "Co 4.183 2.420 51.631", "Si 4.196 2.414 53.923", "Si 0.336 0.195 52.371", "Co 2.271 3.525 54.640", "Si 6.120 1.302 55.357", "Co -1.593 3.534 45.617", "Si -1.595 3.533 47.913", "Si 2.259 1.310 46.325", "Co 4.184 4.642 48.629", "Si 4.181 4.644 50.935", "Si 0.338 2.417 49.333", "Co 2.259 5.754 51.631", "Si 2.271 5.748 53.923", "Si -1.589 3.529 52.371", "Co 4.196 0.191 54.640", "Si 4.196 4.636 55.357"], "doped": ["Si -1.918 3.330 7.956", "Si 0.006 4.441 8.715", "Si -0.009 4.434 11.070", "Si 1.913 5.544 11.857", "Si 1.900 5.539 14.214", "Si -3.876 6.649 15.000", "Si -3.889 6.644 17.358", "Si -3.843 6.663 7.956", "Si 1.931 1.107 8.715", "Si 1.915 1.100 11.070", "Si 3.838 2.210 11.857", "Si 3.825 2.205 14.214", "Si -1.951 3.315 15.000", "Si -1.965 3.310 17.358", "Si 1.931 3.330 7.956", "Si 3.856 4.441 8.715", "Si 3.840 4.434 11.070", "Si -1.936 5.544 11.857", "Si -1.949 5.539 14.214", "Si -0.027 6.649 15.000", "Si -0.040 6.644 17.358", "Si 0.006 6.663 7.956", "Si 5.781 1.107 8.715", "Si 5.765 1.100 11.070", "Si -0.012 2.210 11.857", "Si -0.024 2.205 14.214", "Si 1.898 3.316 15.000", "Si 1.885 3.310 17.358", "H -1.919 3.330 6.461", "H -3.844 6.664 6.461", "H 1.931 3.329 6.461", "H 0.006 6.664 6.461", "Si 1.883 1.086 18.144", "Si 1.870 1.081 20.501", "Si 3.792 2.191 21.287", "Si 3.779 2.186 23.645", "Si -1.998 3.297 24.430", "Si -2.010 3.291 26.786", "Si -0.088 4.401 27.573", "Si -0.099 4.396 29.930", "Si 1.825 5.508 30.708", "Si -0.042 4.420 18.144", "Si -0.055 4.415 20.502", "Si 1.868 5.525 21.289", "Si 1.855 5.520 23.647", "Si -3.922 6.631 24.433", "Si -3.934 6.625 26.791", "Si 1.838 1.068 27.579", "Si 1.828 1.064 29.939", "Si 3.753 2.175 30.724", "Si 5.733 1.086 18.144", "Si 5.719 1.081 20.502", "Si -0.057 2.191 21.288", "Si -0.070 2.186 23.646", "Si 1.853 3.296 24.433", "Si 1.840 3.291 26.791", "Si 3.764 4.402 27.576", "Si 3.755 4.397 29.933", "Si -2.023 5.508 30.723", "Si 3.808 4.420 18.144", "Si 3.794 4.415 20.502", "Si -1.982 5.526 21.288", "Si -1.995 5.520 23.645", "Si -0.073 6.631 24.432", "Si -0.086 6.626 26.790", "Si 5.687 1.069 27.574", "Si 5.677 1.065 29.931", "Si -0.100 2.175 30.721", "Si 1.814 5.504 33.061", "Si -0.116 -0.055 33.847", "Si 3.665 6.569 36.204", "Si 1.787 1.035 37.038", "Si 0.385 0.251 39.008", "Si 3.745 2.174 33.084", "Si -2.033 3.285 33.877", "Si 5.652 3.274 36.245", "Si -0.063 4.417 37.151", "Si -1.546 3.579 39.037", "Si -2.030 5.504 33.083", "Si 3.746 -0.052 33.861", "Si -0.128 6.592 36.221", "Si 5.697 1.086 37.147", "Si 4.278 0.207 39.051", "Si -0.111 2.174 33.081", "Si 1.814 3.287 33.854", "Si 1.784 3.265 36.210", "Si 3.770 4.407 37.145", "Si 2.301 3.649 39.065", "Co 4.222 4.698 39.485", "Si 4.227 4.699 41.882", "Si 0.362 2.453 40.316", "Co 2.305 5.809 42.589", "Si 2.312 5.791 44.897", "Si -1.534 3.588 43.315", "Co 6.151 1.351 39.478", "Si 6.153 1.362 41.880", "Si -1.568 5.799 40.319", "Co 4.229 2.473 42.586", "Si 4.234 2.456 44.891", "Si 0.384 0.250 43.327", "Co 0.365 4.682 39.476", "Si 0.378 4.697 41.870", "Si 4.238 2.471 40.367", "Co -1.542 5.822 42.561", "Si -1.537 5.794 44.879", "Si 2.309 3.584 43.330", "Co 2.352 1.383 39.348", "Si 2.307 1.365 41.859", "Si 2.289 5.803 40.360", "Co 0.392 2.468 42.559", "Si 0.389 2.457 44.877", "Si 4.233 0.251 43.330", "Co 4.236 0.232 45.622", "Si 4.223 0.221 47.916", "Si 4.239 4.676 46.323", "Co 2.301 1.330 48.631", "Si 2.272 1.319 50.934", "Si 2.304 5.774 49.332", "Co 0.347 2.426 51.631", "Si 0.346 2.414 53.923", "Si 4.198 0.202 52.372", "Co -1.579 3.525 54.640", "Si 2.271 1.302 55.357", "Co 2.310 3.567 45.622", "Si 2.298 3.554 47.915", "Si 6.162 1.344 46.323", "Co 0.377 4.664 48.631", "Si 0.346 4.652 50.936", "Si 4.229 2.440 49.333", "Co -1.578 5.760 51.631", "Si -1.578 5.748 53.923", "Si 2.273 3.535 52.372", "Co 0.346 0.191 54.640", "Si 0.346 4.636 55.357", "Co 0.388 0.234 45.617", "Si 0.374 0.221 47.913", "Si 0.386 4.675 46.326", "Co 6.152 1.331 48.629", "Si 6.121 1.318 50.934", "Si -1.546 5.772 49.333", "Co 4.197 2.426 51.630", "Si 4.196 2.414 53.923", "Si 0.348 0.201 52.372", "Co 2.271 3.525 54.640", "Si 6.121 1.302 55.357", "Co -1.536 3.568 45.607", "Si -1.550 3.555 47.907", "Si 2.311 1.342 46.325", "Co 4.227 4.664 48.628", "Si 4.197 4.652 50.933", "Si 0.378 2.439 49.333", "Co 2.272 5.760 51.630", "Si 2.271 5.748 53.923", "Si -1.577 3.535 52.373", "Co 4.196 0.191 54.640", "Si 4.196 4.636 55.357", "H 3.126 2.012 38.267"]}, "run_times": ["r²SCAN relaxation in our DFT code, 35 runs (156 to 157 atoms): 185 to 776 s each on 16 vCPUs (AMD EPYC).", "search of the dopant's sites with the learned potential PET-MAD (156 atoms): 487 s on 16 vCPUs (Intel Xeon).", "r²SCAN single point in our DFT code, 22 runs (2 to 157 atoms): 3 to 720 s each on 16 vCPUs (AMD EPYC, Intel Xeon).", "HSE06 single point in our DFT code, 8 runs (156 to 157 atoms): 226 to 476 s each on 32 vCPUs (AMD EPYC).", "r²SCAN relaxation in our DFT code, 4 runs (468 to 469 atoms): 756 to 945 s each on 32 vCPUs (AMD EPYC).", "r²SCAN single point in our DFT code, 4 runs (468 to 469 atoms): 375 to 781 s each on 32 vCPUs (AMD EPYC).", "r²SCAN band edges of a bulk crystal in our DFT code, 2 runs (2 atoms): 5 s each on 16 vCPUs (AMD EPYC).", "HSE06 band edges of a bulk crystal in our DFT code (2 atoms): 7 s on 16 vCPUs (AMD EPYC)."]}